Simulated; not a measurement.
{"material": "amorphous SiO₂/largely crystalline HfO₂ with an oxide layer of 50% Ca and 50% V", "family": "dipole layers between amorphous silica and largely crystalline hafnia", "design": {"dopant": "V", "codopant": "Ca", "share": 50}, "added_cations_1e14_per_cm2": {"Ca": 3.63, "V": 3.63}, "method": "Learned potentials made this structure. NEP89 quenched the two films, and PET-MAD relaxed them, and then, with every mass set to 25 u, melted the middle of the stack at 5000 K, held it at 3200 K for 4.5 ps, cooled it to 1400 K in 9 ps and then to 100 K, and relaxed it. r²SCAN at 500 eV (PAW, Γ point, dipole correction) then relaxed it for up to 12 steps, towards 0.12 eV/Å. Atoms tagged 0 stayed where the potentials put them, and those tagged 2 moved as one body. The undoped stacks' and crystalline oxides' values were calculated beforehand in the DFT code, with the same PAW files. A threshold shift is the vacuum step of a blank, which is the same stack with a layer of HfO₂, less this stack's.", "check_against_measurements": "This method missed its check: for six elements, differences between mean shifts were 0.32 V off, where 0.25 was allowed and predicting no change gives 0.44. That supports a large change's direction, and not its size. The other quantities are unchecked. No measured shift was compared for Ca. No measured shift was compared for V.", "limits": "There is no silicon channel, gate metal or fixed charge, and the layer was put at the interface by hand. The potentials have no explicit long-range electrostatics. PET-MAD's energies favour large dipoles more than r²SCAN's do, so it probably exaggerates differences between layers. The slab's free faces can set its gap. The melt's height is fixed by an assumed volume for each oxide, which the added thickness mostly repeats.", "note": "This is one small glass. Its step scatters from glass to glass by 0.6 to 1.2 V, depending on the layer, so only the mean of many is a prediction. A state's shares are as the DFT code divides it among the atoms, and another division would give other shares.", "zero_of_the_shifts": "The blank only adds HfO₂ to HfO₂, which should shift nothing, yet its vacuum step lies 0.26 ± 0.05 V from that of the stack with no layer, for an unknown cause. So the zero of these shifts is unsure by about that much, and those from the blank were mostly more negative than the measured ones.", "threshold_shift_of_all_cells_V": {"mean": -0.454, "standard_error": 0.074, "cells": 126, "mean_from_the_stack_with_no_layer": -0.197}, "r2SCAN": {"vacuum_step_hafnia_less_silica_eV": -0.091, "slab_gap_eV": 2.495, "highest_filled_state_shares": {"Si": 0.0, "O": 0.95, "Hf": 0.04, "V": 0.0, "Ca": 0.0}, "lowest_empty_state_shares": {"Si": 0.0, "O": 0.27, "Hf": 0.02, "V": 0.7, "Ca": 0.01}, "threshold_shift_V": -1.15, "largest_force_left_eV_per_angstrom": 0.074, "dopants": {"Ca": {"effective_coordination_number": 5.32, "oxygen_bond_angstrom": 2.376, "share_of_its_oxygens_on_Si": 0.48, "share_of_its_oxygens_on_Hf": 0.43}, "V": {"effective_coordination_number": 3.67, "oxygen_bond_angstrom": 1.711, "share_of_its_oxygens_on_Si": 0.27, "share_of_its_oxygens_on_Hf": 0.33}}, "Si_O_Si_bridges": 42, "oxygens_on_one_Si": 12, "O_O_bonds": 0}, "structure_from_the_learned_potentials": {"cell_angstrom": [10.5, 10.5, 29.0], "elements": "Si Si O O O O Si Si O Si Si Si O O Si O O O O O Si Si Si O Si Si O O Si Si O Si O O O O O Si Si O O O O O O O O O O O Si O Si O O O Si O O O Si O O O O O O O O Si Si O O O O O Hf Hf Hf O O O Hf O O O O O Hf O Hf O Hf O O O O Hf O O Hf O Hf Hf Hf O O Hf Hf O Hf O O O O O Hf O O O O O Hf Hf Hf O Hf O Hf O O O O O O Hf O O O O O Hf O Hf V O O O O Ca O O V O O O O V O O V Ca O O Ca Ca", "tags": "1110111010001000001010101001111100010000111001100100101001011110011001011121111112121222212121211222122211121122221211122121211222111122222211211111111111111111111111", "positions_angstrom": [[0.306, 0.91, 10.103], [8.209, 0.947, 9.003], [2.138, 5.881, 9.52], [2.651, 1.291, 7.046], [3.223, 8.535, 10.733], [3.73, 6.107, 19.969], [8.917, 8.347, 13.571], [8.625, 1.405, 5.936], [4.314, 4.609, 10.576], [2.862, 2.906, 6.976], [1.826, 6.92, 8.329], [10.411, 3.842, 5.886], [1.405, 5.973, 16.413], [6.499, 3.457, 7.209], [7.624, 4.631, 7.254], [4.256, 3.054, 6.055], [7.015, 5.874, 6.43], [8.949, 10.359, 5.514], [10.278, 8.919, 12.863], [7.37, 8.236, 5.388], [5.126, 7.03, 16.444], [3.783, 0.12, 7.083], [2.93, 4.447, 9.814], [3.461, 9.398, 6.052], [6.833, 7.761, 11.479], [7.291, 8.768, 8.594], [8.755, 1.414, 7.579], [4.037, 7.37, 17.666], [5.333, 1.522, 16.38], [8.021, 3.91, 10.084], [3.402, 10.394, 12.667], [5.534, 4.959, 11.655], [2.096, 7.242, 5.183], [6.136, 8.044, 7.704], [7.091, 1.838, 5.45], [8.09, 7.452, 12.456], [9.135, 4.276, 6.799], [0.604, 6.722, 5.67], [6.324, 7.329, 6.24], [3.176, 3.6, 8.435], [0.212, 1.759, 11.543], [7.791, 9.533, 16.605], [7.843, 2.309, 9.781], [7.843, 4.937, 8.817], [9.776, 2.42, 5.304], [7.476, 8.061, 10.012], [1.477, 8.383, 8.933], [1.421, 3.504, 6.469], [3.222, 7.095, 7.506], [0.435, 2.298, 9.239], [3.409, 7.758, 6.028], [8.639, 8.682, 7.635], [6.764, 9.503, 15.388], [4.869, 7.239, 5.519], [5.889, 9.023, 11.955], [10.0, 7.893, 5.405], [8.78, 8.806, 5.986], [1.658, 0.062, 10.174], [7.026, 10.352, 8.842], [6.92, 4.23, 11.173], [0.367, 3.178, 10.649], [5.799, 6.543, 11.364], [1.809, 3.845, 10.851], [5.224, 0.85, 6.859], [3.758, 9.966, 8.544], [5.81, 0.321, 15.395], [5.249, 4.578, 13.137], [0.204, 5.249, 5.05], [0.657, 6.54, 7.287], [2.598, 9.408, 9.534], [5.748, 2.313, 6.338], [9.438, 0.152, 9.767], [1.045, 4.295, 18.484], [6.288, 2.527, 20.262], [7.965, 2.512, 23.945], [9.146, 9.593, 19.713], [7.508, 5.949, 18.562], [4.859, 4.26, 19.831], [4.908, 7.816, 19.804], [3.547, 4.285, 18.174], [6.706, 0.7, 18.533], [2.715, 6.017, 23.939], [10.339, 7.792, 19.805], [10.407, 2.515, 23.888], [7.732, 9.384, 14.076], [7.967, 6.011, 23.94], [2.708, 9.516, 23.942], [10.36, 7.768, 21.931], [9.112, 7.764, 23.518], [2.412, 0.342, 15.338], [6.525, 9.512, 22.418], [3.781, 2.402, 19.926], [9.112, 0.761, 23.52], [1.245, 7.738, 18.271], [7.638, 4.258, 22.128], [6.39, 6.042, 16.65], [6.448, 7.789, 18.478], [3.859, 0.763, 23.518], [5.111, 0.762, 21.933], [7.64, 0.76, 22.132], [2.286, 2.659, 18.57], [5.111, 7.761, 21.931], [3.859, 7.765, 23.515], [3.861, 4.264, 23.519], [10.416, 0.752, 19.812], [6.293, 9.489, 20.334], [9.372, 1.315, 17.757], [1.275, 6.017, 22.412], [7.591, 9.408, 18.546], [6.264, 6.004, 20.275], [6.525, 6.011, 22.417], [7.639, 7.763, 22.13], [5.111, 4.262, 21.935], [10.362, 0.763, 21.932], [0.991, 9.506, 20.363], [10.408, 6.016, 23.885], [10.5, 7.722, 16.481], [8.759, 4.318, 18.184], [3.903, 9.54, 19.464], [2.389, 7.767, 22.124], [2.39, 0.766, 22.126], [1.38, 0.798, 18.348], [6.524, 2.509, 22.418], [7.554, 2.632, 18.523], [1.272, 9.516, 22.413], [1.076, 2.513, 20.273], [5.034, 0.727, 19.746], [10.403, 9.516, 23.887], [1.276, 2.515, 22.414], [2.714, 2.516, 23.944], [9.395, 7.463, 14.856], [1.059, 6.072, 20.249], [9.008, 6.075, 20.036], [6.302, 4.266, 18.497], [5.15, 9.512, 23.885], [9.112, 4.26, 23.515], [5.156, 2.512, 23.892], [5.158, 6.016, 23.891], [7.96, 9.512, 23.95], [2.39, 4.265, 22.128], [0.212, 9.697, 16.664], [10.047, 4.286, 19.824], [10.362, 4.261, 21.929], [2.298, 5.936, 18.52], [4.121, 8.989, 12.259], [6.584, 2.51, 16.629], [9.054, 2.446, 19.972], [9.104, 7.523, 17.979], [1.717, 5.879, 13.707], [2.724, 9.558, 17.48], [9.561, 4.121, 10.683], [4.332, 2.476, 15.432], [0.128, 0.953, 16.636], [4.311, 1.105, 17.619], [5.617, 8.334, 15.596], [3.503, 7.799, 13.209], [1.51, 2.488, 16.543], [2.612, 2.0, 15.233], [1.83, 8.143, 15.277], [2.006, 2.433, 13.798], [2.378, 6.546, 15.066], [1.409, 7.385, 12.118], [4.104, 6.155, 15.439], [10.133, 1.229, 15.11], [1.022, 0.331, 13.371], [5.708, 4.327, 15.207]]}, "structure_after_r2SCAN": {"cell_angstrom": [10.5, 10.5, 29.0], "elements": "Si Si O O O O Si Si O Si Si Si O O Si O O O O O Si Si Si O Si Si O O Si Si O Si O O O O O Si Si O O O O O O O O O O O Si O Si O O O Si O O O Si O O O O O O O O Si Si O O O O O Hf Hf Hf O O O Hf O O O O O Hf O Hf O Hf O O O O Hf O O Hf O Hf Hf Hf O O Hf Hf O Hf O O O O O Hf O O O O O Hf Hf Hf O Hf O Hf O O O O O O Hf O O O O O Hf O Hf V O O O O Ca O O V O O O O V O O V Ca O O Ca Ca", "tags": "1110111010001000001010101001111100010000111001100100101001011110011001011121111112121222212121211222122211121122221211122121211222111122222211211111111111111111111111", "positions_angstrom": [[0.296, 0.937, 10.123], [8.198, 0.964, 9.013], [2.13, 5.86, 9.477], [2.651, 1.291, 7.046], [3.199, 8.581, 10.766], [4.028, 6.652, 19.986], [8.892, 8.779, 13.59], [8.625, 1.405, 5.936], [4.336, 4.712, 10.567], [2.862, 2.906, 6.976], [1.826, 6.92, 8.329], [10.411, 3.842, 5.886], [1.665, 6.554, 16.412], [6.499, 3.457, 7.209], [7.624, 4.631, 7.254], [4.256, 3.054, 6.055], [7.015, 5.874, 6.43], [8.949, 10.359, 5.514], [10.204, 9.377, 12.832], [7.37, 8.236, 5.388], [5.316, 7.53, 16.465], [3.783, 0.12, 7.083], [2.951, 4.473, 9.814], [3.461, 9.398, 6.052], [6.868, 7.904, 11.493], [7.291, 8.768, 8.594], [8.755, 1.414, 7.579], [4.264, 7.898, 17.698], [5.51, 2.075, 16.424], [8.01, 3.927, 10.098], [3.332, 10.408, 12.692], [5.549, 5.068, 11.661], [2.096, 7.242, 5.183], [6.136, 8.044, 7.704], [7.091, 1.838, 5.45], [8.085, 7.762, 12.554], [9.135, 4.276, 6.799], [0.604, 6.722, 5.67], [6.324, 7.329, 6.24], [3.176, 3.6, 8.435], [0.243, 1.807, 11.551], [7.956, 10.049, 16.567], [7.808, 2.334, 9.768], [7.843, 4.937, 8.817], [9.776, 2.42, 5.304], [7.533, 8.083, 10.014], [1.49, 8.397, 8.898], [1.421, 3.504, 6.469], [3.222, 7.095, 7.506], [0.409, 2.318, 9.236], [3.409, 7.758, 6.028], [8.639, 8.682, 7.635], [6.867, 10.017, 15.408], [4.869, 7.239, 5.519], [5.903, 9.192, 11.842], [10.0, 7.893, 5.405], [8.78, 8.806, 5.986], [1.647, 0.091, 10.129], [7.026, 10.352, 8.842], [6.914, 4.288, 11.18], [0.38, 3.211, 10.635], [5.881, 6.649, 11.394], [1.836, 3.839, 10.833], [5.224, 0.85, 6.859], [3.758, 9.966, 8.544], [5.939, 0.846, 15.458], [5.267, 4.755, 13.159], [0.204, 5.249, 5.05], [0.657, 6.54, 7.287], [2.586, 9.417, 9.534], [5.748, 2.313, 6.338], [9.422, 0.188, 9.794], [1.343, 4.835, 18.475], [6.595, 3.067, 20.263], [8.294, 3.07, 23.949], [9.446, 10.137, 19.664], [7.797, 6.504, 18.566], [5.149, 4.815, 19.851], [5.216, 8.356, 19.839], [3.837, 4.834, 18.186], [6.954, 1.251, 18.511], [3.044, 6.574, 23.943], [10.631, 8.346, 19.799], [10.736, 3.072, 23.892], [7.727, 9.844, 14.035], [8.296, 6.568, 23.944], [3.038, 10.073, 23.947], [10.69, 8.325, 21.936], [9.441, 8.321, 23.522], [2.63, 0.803, 15.427], [6.854, 10.069, 22.422], [4.071, 2.967, 19.956], [9.442, 1.318, 23.524], [1.49, 8.277, 18.234], [7.967, 4.816, 22.133], [6.598, 6.568, 16.647], [6.714, 8.34, 18.469], [4.188, 1.32, 23.522], [5.44, 1.319, 21.938], [7.969, 1.317, 22.136], [2.597, 3.196, 18.563], [5.44, 8.318, 21.935], [4.188, 8.322, 23.519], [4.19, 4.821, 23.524], [10.702, 1.295, 19.832], [6.617, 10.043, 20.328], [9.618, 1.795, 17.744], [1.604, 6.574, 22.416], [7.857, 9.962, 18.528], [6.573, 6.575, 20.278], [6.854, 6.568, 22.421], [7.968, 8.321, 22.134], [5.44, 4.82, 21.939], [10.691, 1.32, 21.936], [1.3, 10.055, 20.348], [10.737, 6.573, 23.889], [10.711, 8.218, 16.429], [9.045, 4.857, 18.185], [4.213, 10.088, 19.519], [2.718, 8.325, 22.128], [2.719, 1.324, 22.131], [1.622, 1.348, 18.329], [6.853, 3.066, 22.422], [7.823, 3.181, 18.526], [1.602, 10.074, 22.417], [1.387, 3.053, 20.266], [5.329, 1.286, 19.786], [10.732, 10.074, 23.892], [1.605, 3.073, 22.419], [3.043, 3.073, 23.948], [9.462, 7.95, 14.877], [1.368, 6.634, 20.244], [9.312, 6.629, 20.024], [6.592, 4.82, 18.518], [5.479, 10.069, 23.89], [9.441, 4.818, 23.52], [5.485, 3.069, 23.896], [5.487, 6.573, 23.895], [8.289, 10.07, 23.955], [2.719, 4.823, 22.133], [0.488, 10.175, 16.605], [10.351, 4.828, 19.823], [10.691, 4.819, 21.934], [2.592, 6.49, 18.534], [4.161, 9.074, 12.24], [6.766, 3.066, 16.636], [9.349, 2.986, 19.95], [9.355, 8.061, 17.944], [1.922, 6.03, 13.758], [2.945, 10.108, 17.64], [9.557, 4.13, 10.683], [4.491, 2.993, 15.46], [0.377, 1.453, 16.635], [4.51, 1.701, 17.69], [5.732, 8.848, 15.609], [3.705, 7.855, 13.236], [1.723, 3.01, 16.504], [2.799, 2.457, 15.201], [1.769, 8.467, 14.802], [2.176, 2.742, 13.731], [2.58, 6.933, 14.96], [1.304, 7.807, 12.5], [4.297, 6.615, 15.491], [10.339, 1.734, 15.126], [1.137, 0.643, 13.501], [5.911, 4.829, 15.218]]}, "run_times": ["melt and quench of 2 cells with the learned potential PET-MAD, 64 runs (166 atoms): 2,355 to 5,177 s each on 4 vCPUs (AMD EPYC, Intel Xeon).", "r²SCAN relaxation, 128 runs (166 atoms): 123 to 894 s each on 16 vCPUs (AMD EPYC, Intel Xeon).", "HSE06 single point, 4 runs (166 atoms): 862 to 1,132 s each on 16 vCPUs (Intel Xeon)."]}